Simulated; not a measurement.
{"guest": "Rh", "face": "CoSi₂(110)", "about": "Rh in place of Co, from the face inwards. That bears on whether it gathers at the face of a growing film of CoSi2, or is buried in it. The face was cut from the crystal with a = 5.35 Å, with Co and Si outermost.", "method": "Plane-wave PAW DFT in VASP 6.6.1, with its usual datasets at 450 eV. rev-vdW-DF2 made the structures, from the proposals of the learned potential PET-MAD. RPBE, BEEF-vdW and r²SCAN+rVV10 are single points on those, with all lengths scaled to each one's own lattice. The face is an ideal one, in a small cell with no other defect, and energies are electronic unless they say otherwise. The slab is Co24Si48, 9.5 Å thick with its lowest 24 atoms held, in a cell of 0.81 nm² by 23 Å. Its k-mesh is 2×2 shifted for structures and 4×4 shifted for energies, which are extrapolated from a Gaussian smearing of 0.2 eV, and have a dipole correction. The slab's runs have no spin, and each state was tested for a magnet from one start in rev-vdW-DF2. Against rev-vdW-DF2's, lengths are +0.7% in RPBE, +0.2% in BEEF-vdW, -0.7% in r²SCAN+rVV10. The guest is counted from solid Rh, and the atom that it replaces from ferromagnetic solid Co, which needn't be in equilibrium with this compound.", "search": "One Co atom was replaced in each of 3 of its planes. At each site, PET-MAD relaxed 32 starts up to 1.5 Å off the site, and DFT the lowest one or two that stayed within 2.4 Å of it and left the other atoms on theirs. Any structure in which whole planes of the film had slid was set aside, even if lower, since these values are for the unfaulted film. The guest may be lower between the atoms, on top of the face, or where a neighbour has filled the site, none of which is sought here, and nor is any barrier.", "known_errors": ["Our check against measurements, mostly quoted ones, had only lone atoms in pure metals, with no halogen and only two on a lattice site. It added the interstitials' zero-point energies. For the deepest H's energy against the enthalpy of solution in the bulk, in 14 cases (H), rev-vdW-DF2 was off by a mean 0.11 eV (24% of their mean size), and by 21% in the changes between them, which met our mark. The first figure is 42% in RPBE, 52% in BEEF-vdW and 23% in r²SCAN+rVV10. For the face's state against the deepest, beside the enthalpy of segregation, in 15 cases (C, S, Si and H), rev-vdW-DF2 was off by a mean 0.29 eV (23% of their mean size), and by 56% in the changes between them, which missed our mark. The first figure is 25% in RPBE, 25% in BEEF-vdW and 30% in r²SCAN+rVV10. Those on a lattice site were off by 0.70 eV (50%) and 0.75 eV (79%), against measurements that we had marked beforehand as weak.", "In random samples, the differences between a case's states and tops moved by a mean 0.01 eV (1% of their mean size) and at most 0.10 eV, in 174 cases, with two more k-points each way in rev-vdW-DF2. Lone atoms' formation energies then moved by a mean 0.01 eV (1% of their mean size) and at most 0.14 eV, in 171 cases. The Bader charges' grid wasn't tested.", "Our DFT code, a second code with its own datasets, differed on the energies between states and tops by a mean 0.02 eV (1% of their mean size) and at most 0.14 eV, in 122 cases, and in r²SCAN+rVV10 by a mean 0.02 eV (1% of their mean size) and at most 0.15 eV, in 122 cases. It didn't repeat the formation energies.", "On lattice sites, a larger slab moved those differences in rev-vdW-DF2 by a mean 0.11 eV (13% of their mean size) and at most 0.53 eV, in 18 cases, and the formation energies by a mean 0.09 eV (5% of their mean size) and at most 0.59 eV, in 20 cases.", "Between the atoms, a larger slab moved those differences in rev-vdW-DF2 by a mean 0.08 eV (4% of their mean size) and at most 0.37 eV, in 9 cases, and the formation energies by a mean 0.05 eV (4% of their mean size) and at most 0.20 eV, in 9 cases.", "With three times the starts, on the same potential, 1 of 119 states and 1 of 15 tops were new or over 0.05 eV lower."], "sites": [{"site_under_the_outermost_atoms_Å": 0.0, "the_guest_lies": "in the site", "formation_energy_eV": {"rev-vdW-DF2": -0.75, "RPBE": -0.84, "BEEF-vdW": -0.82, "r²SCAN+rVV10": -1.04, "range": "0.29 eV, 34% of their mean size", "signs": "agree"}, "energy_over_that_at_3.8_Å_eV": {"rev-vdW-DF2": -0.79, "RPBE": -0.78, "BEEF-vdW": -0.86, "r²SCAN+rVV10": -0.88, "range": "0.10 eV, 12% of their mean size", "signs": "agree"}, "in_rev-vdW-DF2": {"move_off_the_site_Å": 0.15, "height_over_the_clean_face's_outermost_atoms_Å": 0.15, "nearest_neighbours_Å": {"Si": [2.41, 2.41, 2.44, 2.44, 2.44, 2.44]}, "bader_charge_e": -1.14, "largest_move_of_a_film_atom_Å": 0.15, "it_and_its_neighbours_Å": "Rh 0.00 0.00 0.15; Si -0.77 -1.10 -1.86; Si 0.78 1.09 -1.86; Si 2.44 0.03 -0.01; Si -0.77 2.31 0.00; Si 0.78 -2.31 0.00; Si -2.44 -0.04 0.00"}}, {"site_under_the_outermost_atoms_Å": 1.9, "the_guest_lies": "in the site", "formation_energy_eV": {"rev-vdW-DF2": 0.12, "RPBE": 0.01, "BEEF-vdW": 0.11, "r²SCAN+rVV10": -0.06, "range": "0.18 eV, of values near zero", "signs": "differ"}, "energy_over_that_at_3.8_Å_eV": {"rev-vdW-DF2": 0.07, "RPBE": 0.07, "BEEF-vdW": 0.07, "r²SCAN+rVV10": 0.11, "range": "0.04 eV, of values near zero", "signs": "agree"}, "in_rev-vdW-DF2": {"move_off_the_site_Å": 0.1, "height_over_the_clean_face's_outermost_atoms_Å": -1.82, "nearest_neighbours_Å": {"Si": [2.41, 2.41, 2.43, 2.44, 2.44, 2.44, 2.44, 2.44]}, "bader_charge_e": -1.58, "largest_move_of_a_film_atom_Å": 0.22, "it_and_its_neighbours_Å": "Rh 0.00 0.00 -1.82; Si 0.89 1.26 0.03; Si -0.89 -1.26 0.03; Si -0.80 2.30 -1.84; Si 0.80 -2.30 -1.84; Si -2.44 -0.01 -1.84; Si 2.44 0.01 -1.84; Si -0.80 -1.13 -3.84; Si 0.80 1.13 -3.84"}}, {"site_under_the_outermost_atoms_Å": 3.8, "the_guest_lies": "in the site", "formation_energy_eV": {"rev-vdW-DF2": 0.05, "RPBE": -0.06, "BEEF-vdW": 0.04, "r²SCAN+rVV10": -0.17, "range": "0.22 eV, of values near zero", "signs": "differ"}, "in_rev-vdW-DF2": {"move_off_the_site_Å": 0.04, "height_over_the_clean_face's_outermost_atoms_Å": -3.76, "nearest_neighbours_Å": {"Si": [2.42, 2.42, 2.42, 2.42, 2.43, 2.43, 2.45, 2.45]}, "bader_charge_e": -1.59, "largest_move_of_a_film_atom_Å": 0.15, "it_and_its_neighbours_Å": "Rh 0.00 0.00 -3.76; Si 2.42 -0.01 -3.78; Si 0.81 -2.28 -3.78; Si -0.82 2.28 -3.78; Si -2.42 0.01 -3.78; Si 0.80 1.14 -5.75; Si -0.80 -1.14 -5.75; Si 0.79 1.12 -1.73; Si -0.79 -1.12 -1.73"}}], "run_times": ["rev-vdW-DF2 single points on a crystal at several volumes in VASP, 3 runs (1 to 3 atoms): 361 to 432 s each on 16 vCPUs (AMD EPYC).", "RPBE single points on a crystal at several volumes in VASP, 3 runs (1 to 3 atoms): 28 to 76 s each on 16 vCPUs (AMD EPYC, Intel Xeon).", "BEEF-vdW single points on a crystal at several volumes in VASP, 3 runs (1 to 3 atoms): 242 to 445 s each on 16 vCPUs (AMD EPYC, Intel Xeon).", "r²SCAN+rVV10 single points on a crystal at several volumes in VASP, 3 runs (1 to 3 atoms): 82 to 214 s each on 16 vCPUs (AMD EPYC).", "a search with the learned potential PET-MAD, 4 runs (72 atoms): 59 to 120 s each on 16 vCPUs (AMD EPYC, Intel Xeon).", "rev-vdW-DF2 relaxation of a slab in VASP, with the learned potential PET-MAD choosing the steps, 5 runs (72 atoms): 389 to 758 s each on 16 vCPUs (AMD EPYC).", "rev-vdW-DF2 single point on a slab in VASP, with Bader's charges by critic2, 4 runs (72 atoms): 483 to 672 s each on 16 vCPUs (AMD EPYC).", "RPBE, BEEF-vdW and r²SCAN+rVV10 single points on a slab in VASP, 4 runs (72 atoms): 2,186 to 3,553 s each on 16 vCPUs (AMD EPYC, Intel Xeon).", "rev-vdW-DF2 test for spin in VASP, 4 runs (72 atoms): 646 to 1,066 s each on 16 vCPUs (AMD EPYC)."]}